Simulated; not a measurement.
{"material": "amorphous SiO₂/largely crystalline HfO₂ with an oxide layer of 75% Ce and 25% Sc", "family": "dipole layers between amorphous silica and largely crystalline hafnia", "design": {"dopant": "Ce", "codopant": "Sc", "share": 25}, "added_cations_1e14_per_cm2": {"Ce": 5.44, "Sc": 1.81}, "method": "Learned potentials made this structure. NEP89 quenched the two films, and PET-MAD relaxed them, and then, with every mass set to 25 u, melted the middle of the stack at 5000 K, held it at 3200 K for 4.5 ps, cooled it to 1400 K in 9 ps and then to 100 K, and relaxed it. r²SCAN at 500 eV (PAW, Γ point, dipole correction) then relaxed it for up to 12 steps, towards 0.12 eV/Å. Atoms tagged 0 stayed where the potentials put them, and those tagged 2 moved as one body. The undoped stacks' and crystalline oxides' values were calculated beforehand in the DFT code, with the same PAW files. A threshold shift is the vacuum step of a blank, which is the same stack with a layer of HfO₂, less this stack's.", "check_against_measurements": "This method missed its check: for six elements, differences between mean shifts were 0.32 V off, where 0.25 was allowed and predicting no change gives 0.44. That supports a large change's direction, and not its size. The other quantities are unchecked. No measured shift was compared for Ce. Measured with Sc alone, in other stacks: −0.05 V for a whole film of its oxide, with fixed charge taken out (Adachi et al., ECS Transactions 11(4), 157, 2007).", "limits": "There is no silicon channel, gate metal or fixed charge, and the layer was put at the interface by hand. The potentials have no explicit long-range electrostatics. PET-MAD's energies favour large dipoles more than r²SCAN's do, so it probably exaggerates differences between layers. The slab's free faces can set its gap. The melt's height is fixed by an assumed volume for each oxide, which the added thickness mostly repeats.", "note": "This is one small glass. Its step scatters from glass to glass by 0.6 to 1.2 V, depending on the layer, so only the mean of many is a prediction. A state's shares are as the DFT code divides it among the atoms, and another division would give other shares.", "zero_of_the_shifts": "The blank only adds HfO₂ to HfO₂, which should shift nothing, yet its vacuum step lies 0.26 ± 0.05 V from that of the stack with no layer, for an unknown cause. So the zero of these shifts is unsure by about that much, and those from the blank were mostly more negative than the measured ones.", "threshold_shift_of_all_cells_V": {"mean": -0.376, "standard_error": 0.057, "cells": 125, "mean_from_the_stack_with_no_layer": -0.111}, "r2SCAN": {"vacuum_step_hafnia_less_silica_eV": -0.719, "slab_gap_eV": 1.22, "highest_filled_state_shares": {"O": 0.95, "Si": 0.0, "Hf": 0.04, "Sc": 0.0, "Ce": 0.0}, "lowest_empty_state_shares": {"O": 0.03, "Si": 0.0, "Hf": 0.0, "Sc": 0.0, "Ce": 0.97}, "threshold_shift_V": -1.135, "largest_force_left_eV_per_angstrom": 0.091, "dopants": {"Ce": {"effective_coordination_number": 5.26, "oxygen_bond_angstrom": 2.251, "share_of_its_oxygens_on_Si": 0.42, "share_of_its_oxygens_on_Hf": 0.58}, "Sc": {"effective_coordination_number": 5.63, "oxygen_bond_angstrom": 2.117, "share_of_its_oxygens_on_Si": 0.08, "share_of_its_oxygens_on_Hf": 0.83}}, "Si_O_Si_bridges": 42, "oxygens_on_one_Si": 12, "O_O_bonds": 0}, "structure_from_the_learned_potentials": {"cell_angstrom": [10.5, 10.5, 29.0], "elements": "O O O O O O O O O O Si O O Si O Si O Si Si Si O O Si O Si Si O O O O O O O O O Si Si Si Si O O O O Si Si Si Si O O O O O O Si O Si Si Si O Si Si O O O Si O O O O O O O Hf O O Hf O O O Hf Hf O Hf O Hf Hf Hf Hf O Hf O O Hf O O O Hf Hf Hf O O O O O O O O O O O O Hf Hf O Hf Hf O O O Hf O O Hf O O O O O Hf O O O O O O Hf O O Hf O O O O Hf Sc O O O Ce O Sc O O O Ce O O O O Ce Ce Ce Ce O O O O", "tags": "00000010100110011001011100111000000101111111001101010010101110101011111111121122221111221121212211222221111222121122121111112121212212212211222211111111111111111111111", "positions_angstrom": [[5.554, 1.892, 6.121], [6.562, 4.452, 5.613], [10.26, 9.547, 7.559], [0.335, 1.472, 8.678], [4.855, 10.169, 7.486], [3.696, 0.195, 5.145], [0.038, 6.813, 18.025], [0.95, 10.071, 5.232], [2.942, 8.141, 14.069], [6.982, 8.707, 7.587], [5.445, 3.518, 6.416], [3.119, 7.306, 10.638], [6.177, 3.036, 12.048], [2.313, 3.588, 6.049], [0.058, 5.784, 7.824], [3.676, 6.625, 9.237], [1.828, 6.123, 12.645], [0.138, 5.9, 6.21], [1.889, 1.726, 8.281], [8.012, 9.991, 14.662], [4.656, 7.613, 8.391], [2.366, 6.463, 8.299], [2.237, 6.67, 14.143], [7.618, 3.522, 9.648], [2.177, 0.62, 5.605], [10.296, 10.442, 8.887], [8.024, 4.666, 12.003], [2.035, 0.267, 12.246], [8.571, 2.063, 11.485], [8.821, 9.131, 5.528], [3.919, 3.954, 5.958], [5.776, 3.847, 8.006], [0.394, 7.495, 5.86], [2.238, 0.575, 7.214], [6.264, 9.827, 5.346], [5.673, 10.096, 11.348], [7.304, 8.705, 5.973], [4.709, 2.314, 12.043], [1.1, 5.748, 9.032], [3.148, 9.364, 18.161], [8.835, 0.103, 9.578], [6.718, 5.845, 10.041], [4.937, 9.363, 12.58], [3.06, 3.733, 10.013], [7.601, 5.665, 6.056], [6.919, 4.729, 8.81], [8.599, 0.482, 11.154], [9.014, 4.895, 14.931], [7.612, 5.646, 7.678], [4.028, 5.029, 9.539], [9.173, 5.46, 5.609], [9.901, 10.478, 11.938], [2.057, 3.175, 7.597], [10.387, 9.056, 6.016], [0.891, 9.815, 9.925], [5.102, 0.3, 6.002], [7.26, 6.086, 11.597], [5.566, 8.991, 8.352], [1.566, 4.39, 9.831], [0.868, 9.939, 11.56], [7.581, 3.297, 11.264], [7.103, 7.134, 5.519], [4.28, 1.852, 13.512], [1.957, 2.213, 5.183], [1.663, 7.12, 11.381], [1.336, 4.87, 5.699], [5.72, 9.36, 9.901], [8.451, 7.141, 11.965], [3.644, 3.406, 11.48], [0.579, 6.655, 10.266], [2.914, 2.143, 9.49], [4.946, 1.024, 11.078], [6.2, 0.624, 16.381], [10.328, 1.839, 18.221], [8.528, 6.916, 20.092], [1.44, 7.216, 22.322], [4.894, 7.494, 16.34], [4.941, 1.679, 20.179], [8.439, 5.851, 23.798], [10.19, 4.551, 23.427], [4.942, 1.967, 22.325], [4.942, 5.848, 23.794], [5.025, 2.903, 18.494], [1.53, 1.711, 20.149], [1.668, 2.949, 18.277], [6.739, 5.538, 19.733], [6.688, 9.8, 23.424], [6.692, 4.555, 23.425], [8.44, 1.647, 20.187], [8.396, 2.922, 18.556], [6.688, 8.328, 22.032], [1.422, 4.432, 19.61], [1.439, 1.966, 22.327], [1.455, 6.936, 20.196], [1.438, 8.656, 23.847], [8.438, 0.598, 23.802], [4.85, 8.173, 18.411], [1.491, 8.259, 18.576], [10.188, 9.802, 23.425], [3.19, 3.077, 22.041], [10.19, 3.078, 22.039], [8.436, 8.657, 23.844], [4.943, 3.408, 23.852], [3.14, 6.787, 18.124], [7.304, 8.606, 14.219], [6.62, 6.943, 18.278], [3.27, 1.676, 18.194], [4.936, 0.598, 23.797], [10.19, 8.327, 22.035], [3.19, 8.329, 22.035], [5.941, 5.214, 15.387], [8.439, 7.216, 22.32], [3.225, 5.528, 19.728], [7.179, 0.872, 14.503], [4.939, 7.216, 22.321], [3.191, 4.551, 23.427], [1.42, 9.639, 20.021], [1.44, 5.847, 23.796], [6.715, 4.124, 18.149], [6.664, 0.167, 19.783], [8.41, 4.355, 20.118], [6.246, 9.585, 17.894], [10.101, 5.605, 19.721], [4.847, 6.939, 20.145], [8.44, 3.408, 23.852], [6.698, 1.53, 18.305], [10.187, 5.799, 21.84], [1.08, 3.794, 16.539], [8.44, 1.965, 22.327], [4.91, 9.615, 20.005], [1.439, 3.405, 23.855], [3.182, 0.55, 21.841], [5.446, 2.489, 16.357], [3.19, 5.8, 21.841], [10.185, 0.549, 21.842], [3.163, 0.295, 19.736], [4.939, 8.656, 23.848], [6.687, 0.55, 21.841], [10.333, 5.343, 16.339], [8.421, 9.656, 19.564], [1.436, 0.597, 23.799], [6.691, 5.8, 21.837], [6.692, 3.078, 22.038], [3.188, 9.803, 23.425], [10.254, 0.363, 19.762], [9.59, 9.777, 14.376], [0.949, 8.395, 12.1], [4.807, 10.084, 15.429], [5.242, 7.632, 14.206], [8.412, 2.454, 16.451], [4.233, 5.589, 16.482], [4.963, 4.403, 19.967], [0.015, 9.552, 17.802], [8.111, 10.087, 16.346], [9.305, 7.355, 13.912], [7.257, 10.308, 11.707], [9.548, 4.54, 18.013], [1.593, 0.664, 15.504], [0.867, 6.641, 15.016], [7.153, 3.651, 15.184], [10.268, 0.752, 16.182], [8.42, 8.253, 17.898], [3.246, 0.046, 14.042], [3.372, 5.725, 14.763], [6.013, 6.447, 12.566], [3.492, 4.227, 17.945], [8.945, 7.265, 15.976]]}, "structure_after_r2SCAN": {"cell_angstrom": [10.5, 10.5, 29.0], "elements": "O O O O O O O O O O Si O O Si O Si O Si Si Si O O Si O Si Si O O O O O O O O O Si Si Si Si O O O O Si Si Si Si O O O O O O Si O Si Si Si O Si Si O O O Si O O O O O O O Hf O O Hf O O O Hf Hf O Hf O Hf Hf Hf Hf O Hf O O Hf O O O Hf Hf Hf O O O O O O O O O O O O Hf Hf O Hf Hf O O O Hf O O Hf O O O O O Hf O O O O O O Hf O O Hf O O O O Hf Sc O O O Ce O Sc O O O Ce O O O O Ce Ce Ce Ce O O O O", "tags": "00000010100110011001011100111000000101111111001101010010101110101011111111121122221111221121212211222221111222121122121111112121212212212211222211111111111111111111111", "positions_angstrom": [[5.554, 1.892, 6.121], [6.562, 4.452, 5.613], [10.26, 9.547, 7.559], [0.335, 1.472, 8.678], [4.855, 10.169, 7.486], [3.696, 0.195, 5.145], [0.41, 6.429, 17.931], [0.95, 10.071, 5.232], [3.053, 8.076, 14.033], [6.982, 8.707, 7.587], [5.445, 3.518, 6.416], [3.155, 7.286, 10.622], [6.244, 3.056, 11.94], [2.313, 3.588, 6.049], [0.058, 5.784, 7.824], [3.692, 6.6, 9.218], [1.816, 6.102, 12.608], [0.138, 5.9, 6.21], [1.889, 1.726, 8.281], [8.382, 9.548, 14.596], [4.656, 7.613, 8.391], [2.382, 6.432, 8.283], [2.414, 6.58, 14.072], [7.686, 3.528, 9.598], [2.177, 0.62, 5.605], [10.296, 10.442, 8.887], [8.152, 4.656, 11.944], [2.065, 0.272, 12.287], [8.642, 2.063, 11.478], [8.821, 9.131, 5.528], [3.919, 3.954, 5.958], [5.776, 3.847, 8.006], [0.394, 7.495, 5.86], [2.238, 0.575, 7.214], [6.264, 9.827, 5.346], [5.72, 10.096, 11.321], [7.304, 8.705, 5.973], [4.783, 2.329, 12.021], [1.111, 5.734, 9.022], [3.536, 8.954, 18.068], [8.848, 0.09, 9.595], [6.726, 5.83, 10.033], [5.008, 9.314, 12.536], [3.068, 3.721, 10.022], [7.601, 5.665, 6.056], [6.919, 4.729, 8.81], [8.643, 0.475, 11.168], [9.378, 4.581, 14.786], [7.612, 5.646, 7.678], [4.04, 5.005, 9.528], [9.173, 5.46, 5.609], [9.926, 10.47, 11.982], [2.057, 3.175, 7.597], [10.387, 9.056, 6.016], [0.899, 9.846, 9.942], [5.102, 0.3, 6.002], [7.345, 6.061, 11.547], [5.566, 8.991, 8.352], [1.576, 4.385, 9.844], [0.9, 9.943, 11.582], [7.668, 3.296, 11.207], [7.103, 7.134, 5.519], [4.449, 1.847, 13.513], [1.957, 2.213, 5.183], [1.699, 7.121, 11.346], [1.336, 4.87, 5.699], [5.747, 9.356, 9.89], [8.553, 7.1, 11.882], [3.676, 3.385, 11.484], [0.603, 6.661, 10.246], [2.916, 2.136, 9.49], [4.963, 1.012, 11.078], [6.551, 0.178, 16.29], [10.738, 1.459, 18.083], [8.932, 6.48, 19.962], [1.855, 6.767, 22.211], [5.204, 7.118, 16.265], [5.361, 1.24, 20.06], [8.854, 5.401, 23.687], [10.605, 4.102, 23.316], [5.357, 1.518, 22.214], [5.357, 5.398, 23.683], [5.431, 2.493, 18.39], [1.936, 1.279, 20.014], [2.084, 2.553, 18.109], [7.141, 5.097, 19.626], [7.103, 9.351, 23.313], [7.108, 4.105, 23.314], [8.866, 1.217, 20.072], [8.804, 2.503, 18.464], [7.103, 7.878, 21.921], [1.822, 3.996, 19.47], [1.854, 1.516, 22.215], [1.856, 6.495, 20.083], [1.854, 8.207, 23.736], [8.853, 0.149, 23.69], [5.232, 7.745, 18.33], [1.882, 7.849, 18.488], [10.603, 9.352, 23.314], [3.606, 2.628, 21.929], [10.605, 2.628, 21.928], [8.852, 8.208, 23.733], [5.358, 2.958, 23.74], [3.496, 6.372, 18.024], [7.568, 8.22, 14.197], [6.998, 6.523, 18.192], [3.688, 1.275, 18.088], [5.351, 0.149, 23.686], [10.605, 7.878, 21.924], [3.605, 7.879, 21.924], [6.156, 4.745, 15.381], [8.854, 6.766, 22.208], [3.625, 5.096, 19.622], [7.569, 0.442, 14.447], [5.354, 6.766, 22.209], [3.606, 4.102, 23.316], [1.816, 9.207, 19.931], [1.856, 5.397, 23.684], [7.139, 3.697, 18.034], [7.046, -0.248, 19.68], [8.826, 3.914, 20.022], [6.613, 9.166, 17.787], [10.512, 5.171, 19.62], [5.232, 6.494, 20.032], [8.856, 2.959, 23.74], [7.116, 1.113, 18.192], [10.602, 5.349, 21.728], [1.566, 3.6, 16.445], [8.855, 1.516, 22.216], [5.309, 9.175, 19.912], [1.854, 2.956, 23.743], [3.597, 0.1, 21.729], [5.84, 2.046, 16.262], [3.605, 5.351, 21.729], [10.6, 0.1, 21.73], [3.565, -0.121, 19.629], [5.354, 8.206, 23.737], [7.102, 0.1, 21.729], [10.689, 5.008, 16.266], [8.812, 9.245, 19.462], [1.852, 0.148, 23.688], [7.106, 5.35, 21.726], [7.108, 2.629, 21.926], [3.603, 9.354, 23.314], [10.67, -0.042, 19.66], [9.937, 9.262, 14.293], [1.038, 8.398, 12.07], [5.096, 9.758, 15.297], [5.367, 7.573, 14.17], [8.84, 2.052, 16.334], [4.415, 5.236, 16.304], [5.372, 3.962, 19.864], [0.408, 9.169, 17.699], [8.484, 9.656, 16.279], [9.468, 6.839, 13.835], [7.286, 10.321, 11.697], [9.91, 4.151, 17.89], [1.937, 0.528, 15.528], [1.132, 6.433, 15.044], [7.464, 3.277, 15.191], [10.556, 0.304, 16.128], [8.792, 7.811, 17.85], [3.433, -0.015, 13.972], [3.644, 5.657, 14.538], [6.132, 6.352, 12.561], [3.916, 3.828, 17.826], [9.179, 6.812, 15.932]]}, "run_times": ["melt and quench of 2 cells with the learned potential PET-MAD, 64 runs (167 atoms): 2,553 to 7,236 s each on 4 vCPUs (AMD EPYC, Intel Xeon).", "r²SCAN relaxation, 128 runs (167 atoms): 514 to 8,829 s each on 16 vCPUs (AMD EPYC, Intel Xeon).", "HSE06 single point, 4 runs (167 atoms): 463 to 1,348 s each on 16 vCPUs (AMD EPYC, Intel Xeon)."]}